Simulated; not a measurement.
{"formula": "Zr2RhPd", "space_group": "Amm2", "property": "Bader charges", "method": {"name": "r²SCAN, with Bader's analysis of the density", "program": "our DFT code", "known_error": "In our tests on over 100 crystals, our DFT code's and VASP's mean charges of an element differed by 0.01 e in the median, and by about 0.3 e at most, in perchlorates, where our DFT code's match a calculation with all the electrons."}, "notes": ["A Bader charge is not an oxidation state: in a salt it's usually smaller, and in an alloy it also counts how the atoms share the space.", "Our own script averages the atoms' charges, and gives any maximum of the density on a bond between two like atoms of a non-metal or metalloid to those atoms.", "Electrons between the atoms, as in an electride, count as an atom's unless the density has a maximum there."], "values": {"mean_charges_e": {"Zr": 1.6, "Rh": -1.66, "Pd": -1.55}, "mean_basin_volumes_Å3": {"Zr": 14.2, "Rh": 23.2, "Pd": 22.5}}, "structure": {"cell": {"a": 4.34, "b": 3.33, "c": 10.258}, "sites": [["Zr", "2a", 0, 0, 0], ["Zr", "2b", 0.5, 0, 0.2833], ["Rh", "2a", 0, 0, 0.7376], ["Pd", "2b", 0.5, 0, 0.5542]], "relaxed_in": "r²SCAN", "starting_structure": "a calculated one from the Open Quantum Materials Database"}, "ground_state": {"method": "r²SCAN", "program": "our DFT code", "energy_above_hull_meV_per_atom": 0, "magnetic_order": "none"}, "run_times": {"this_property": ["Our DFT code, r²SCAN single point with Bader charges (4 atoms, 3,000 k-points): 39 s on 4 vCPUs (AMD EPYC)."]}}